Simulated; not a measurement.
{"formula": "OsTe2", "space_group": "Pa-3", "property": "relaxed structure and ground state", "method": {"name": "RPBE", "program": "dft", "in_general": "The crystal is relaxed with density functional theory in a plane-wave PAW code, using RPBE, a GGA functional, with spin. DFT starts from a learned potential's guess (PET-MAD or PET-OMat) where that lies near the starting structure, and from the starting structure too where the guess goes far. A few collinear magnetic orders are tried wherever a moment survives, and the relaxation keeps the starting symmetry unless such an order lowers it. All this is at 0 K, for perfectly ordered crystals, without zero-point energy, spin–orbit coupling, a Hubbard U or long-range dispersion forces."}, "values": {"volume_Å3_per_atom": 22.96, "density_g_per_cm3": 10.74, "formation_energy_eV_per_atom": 0.006, "band_gap_eV": 0.0, "magnetic_order": "none"}, "structure": {"cell": {"a": 6.507}, "sites": [["Os", "4a", 0, 0, 0], ["Te", "8c", 0.3723, 0.3723, 0.3723]], "relaxed_in": "RPBE", "starting_structure": "a measured one from the Crystallography Open Database", "before_relaxation": {"space_group": "Pa-3", "cell": {"a": 6.397}, "sites": [["Os", "4a", 0, 0, 0], ["Te", "8c", 0.3729, 0.3729, 0.3729]]}}, "measured": ["Measured at an unlisted temperature: a = 6.397 Å (Stingl et al., Zeitschrift für Kristallographie 202, 163, 1992; COD 8104490). The relaxed volume is 5.2% larger. In the measured cell, the relaxed fractional coordinates put every atom within 0.01 Å of its measured place."], "notes_on_the_results": {"notes": ["Relaxed OsTe₂: space group Pa-3, 12 atoms in the primitive cell, 22.96 Å³ per atom, 10.74 g/cm³", "Neighbours: Os has 6 Te at 2.69 Å [OsTe₆ octahedron, angles 85 to 95°]. Te has 3 Os at 2.69 Å and 1 Te at 2.88 Å.", "Formation energy: 0.006 eV per atom, from hcp Os (space group P6_3/mmc) and trigonal Te (space group P3_121).", "Magnetism: no moments. No lower state came from starting with parallel spins.", "Band gap (RPBE): none, as the valence and conduction bands overlap, by at least 0.11 eV. The density of states at the Fermi level, averaged over about 0.1 eV, is 0.04 per eV per atom."]}, "run_times": {"this_calculation": ["RPBE single point, 5 runs (12 atoms): from 7 s (128 k-points, light settings) to 23 s (432 k-points) on 4 vCPUs (AMD EPYC), summing to 61 s.", "RPBE relaxation (12 atoms, 128 k-points, 5 steps): 16 s on 4 vCPUs (AMD EPYC).", "RPBE single point with band energies, 2 runs (12 atoms, 250 k-points): 7 s (bands at 9 k-points) and 12 s (bands at 58 k-points) on 4 vCPUs (AMD EPYC).", "RPBE single point with band energies (12 atoms, 250 k-points, bands at 163 k-points): 15 s on 16 vCPUs (Intel Xeon).", "Together these used 10 vCPU-minutes."]}}